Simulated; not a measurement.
{"formula": "Hf6IrIn2", "space_group": "P-62m", "property": "plasma frequency and Fermi velocity", "method": {"name": "r²SCAN", "program": "The DFT code and BoltzTraP2 26.3.1", "known_error": "In our tests on 28 metals, its plasma frequencies missed the measured ones by 13% in the median and were mostly too high, most of all in the magnets Fe and FeSn, at 1.7 and 2.6 times the measured."}, "notes": ["BoltzTraP2 interpolated the bands from 100 irreducible k-points. The sums over the Fermi surface are at 300 K, without spin–orbit coupling. The plasma frequency is Drude's, unscreened. All electrons are taken to have one mean free path λ, which isn't calculated. Correlations that make electrons heavier are left out."], "values": {"plasma_frequency_eV": 3.45, "rms_fermi_velocity_1e5_m_per_s": 3.4, "resistivity_times_mean_free_path_1e-16_ohm_m2": 15.3, "lowest_plasma_frequency_eV": 1.88, "highest_plasma_frequency_eV": 5.35, "resistivity_times_mean_free_path_along_best_axis_1e-16_ohm_m2": 7.09, "resistivity_times_mean_free_path_along_worst_axis_1e-16_ohm_m2": 36.3}, "structure": {"cell": {"a": 8.077, "c": 3.402}, "sites": [["Hf", "3f", 0.3886, 0, 0], ["Hf", "3g", 0.7464, 0, 0.5], ["Ir", "1a", 0, 0, 0], ["In", "2d", "1/3", "2/3", 0.5]], "relaxed_in": "r²SCAN", "starting_structure": "a calculated one from the Alexandria database"}, "ground_state": {"method": "r²SCAN", "program": "dft", "energy_above_hull_meV_per_atom": 7, "magnetic_order": "none"}, "notes_on_the_results": {"notes": ["The plasma frequency is 1.88 eV in the ab plane and 5.35 along c, with a root mean square of 3.45. On their own k-mesh, these sums have 0.84 states per eV and atom at the Fermi level.", "The resistivity times λ is 36.3 × 10⁻¹⁶ Ω m² in the ab plane and 7.09 along c, with a harmonic mean of 15.3."]}, "run_times": {"this_property": ["r²SCAN single point with band energies, 2 runs (9 atoms, 300 k-points): 32 s (bands at 56 k-points) and 51 s (bands at 100 k-points) on 4 vCPUs.", "r²SCAN single point with band energies (9 atoms, 300 k-points, bands at 320 k-points): 24 s on 16 vCPUs (AMD EPYC).", "BoltzTraP2, band interpolation and Boltzmann transport, 2 runs (9 atoms, 9 bands): 4 s (56 irreducible k-points) and 4 s (100 irreducible k-points) on 4 vCPUs (AMD EPYC).", "Together these used 12 vCPU-minutes."]}}